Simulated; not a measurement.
{"property": "formation energy and charge levels of a defect in a 2D semiconductor or insulator", "host": "monolayer WSi₂N₄ (MoSi₂N₄ type (α₁))", "formula": "WSi2N4", "defect": "Si on an inner site of N", "symbol": "Si_N(inner)", "series": ["Atoms on an inner site of N, in monolayer WSi₂N₄, with what is put in changing", "Monolayers with Si on the site of an anion, with the host changing"], "method": "Plane-wave PAW DFT in our DFT code, on a free-standing monolayer that repeats only in its plane, with no symmetry and no vibrations. r²SCAN+rVV10 made 63 rough relaxations in a cell of 112 sites at one k-point, from different sites, remade bonds, random moves and net spins, and from the lowest neutral shapes among 120 relaxations in the learned potential PET-MAD and in another. r²SCAN+rVV10 relaxed the lowest few at each charge in the main cell of 252 sites at Γ, and HSE06, which has no dispersion here, relaxed the lowest few of those, and each charge's shape at the next. r²SCAN+rVV10 also tried HSE06's lowest. rev-vdW-DF2 relaxed only r²SCAN+rVV10's lowest, or failing that HSE06's. Each of these three functionals has its own lattice, which is held. Forces were brought under 0.025 eV/Å. The charges from −2 to +2 were tried. The screened hybrid is a single point on HSE06's structure. It is r²SCAN with a share of exact exchange that follows the sheet's calculated screening, from 11% at short range to 100% at long range. Spin–orbit coupling is only in the values that name it, which are single points with any moment along the normal. Each listed charge's lowest state in the main cell was tested by our DFT code's search for lower electronic states. A charged cell is corrected to a lone defect by our own form of the dielectric-slab correction (after Komsa and others, Phys. Rev. X 4, 031044), with r²SCAN+rVV10's static polarisabilities and the far atoms' potentials.", "lab_check_and_known_error": "This kind missed its lab check for levels, sites and ionisation energies, and passed it for the type of doping. The levels were measured by tunnelling in Mo and W dichalcogenides on substrates, while these sheets are free, and are themselves uncertain by 0.1 to 0.35 eV. With spin–orbit shifts added, HSE06's one-electron levels missed 21 measured depths by 0.30 eV on average (14% of the gap, against a mark of 10%), mostly by being shallower, and ordered 87% of clearly different pairs rightly. Its charge transition levels missed 12 by 0.29 eV (15%), the screened hybrid's by 0.27 (14%), and both ordered only 55% rightly. HSE06 had the measured type of doping in 24 of 26 cases, and the site, shape or spin in 10 of 14, some of them measured on thicker crystals, and two hosts' ionisation energies missed by 3% on average. Before doubtful measurements were set aside those were 25 of 29, 10 of 15 and, for three hosts, 6%. No formation energy was checked against a measurement. In r²SCAN+rVV10, and mostly in Mo and W dichalcogenides, a cell about twice as large moved formation energies and levels by 0.02 eV on average (under 1% of the mean energy or gap), though a shallow carrier's can move by 0.2. In that functional VASP repeated 49 formation energies to 0.02 eV on average (0.7% of their mean size), and 99 levels to under 0.01 eV (0.3% of the gap). In 59 cases from across this kind, a search with three times the starts found an HSE06 state that was over 0.1 eV lower (4% of a typical gap) at 10 of 195 charges, by up to 0.85 eV, though at none in a Mo or W dichalcogenide.", "definitions": "A defect counts as named while its guests stay near their sites and no other atom leaves its own by most of a bond. Other defects of the same atoms, such as swaps, weren't searched in full. Charge transition levels are thermodynamic, between the lowest shapes and spins found at each charge, and include the weakly screened energy of charging a sheet in vacuum. Of the band gaps, only the screened hybrid's and G₀W₀'s have that energy too, so a level just beyond another method's edge (a negative depth) can be inside a free sheet's gap. The screened hybrid's depths can be a few tenths of an eV too large, as its gap is mostly wider than G₀W₀'s and lacks spin–orbit coupling. A substrate or a dielectric would narrow the gap, and make donors and acceptors shallower. A carrier spreads over the cell if its mean weight on the outer half of the atoms is over 60% of that on all. A charge that is only such a carrier isn't counted, and a method that doesn't hold a charge has no value for its levels. A defect that is positive at mid-gap acts as a donor, and one that is negative as an acceptor, while a neutral one may still be a deep trap. There two charges are given where a level lies within 0.1 eV, and a neutral defect's spread carrier counts as given up. The screening length is 2π times the in-plane polarisability. One-electron levels are Kohn–Sham eigenvalues above that method's valence band, aligned by the far atoms with no charge correction. They're among the ten bands on either side of the last filled one, less those that spread over the cell. Without spin or spin–orbit coupling each holds two electrons. HSE06's solid reservoirs have r²SCAN+rVV10's cells, which are scaled to its own minimum unless they hold layers, chains or molecules. In a limit that is rich in one of the host's elements, the monolayer sets the other's, and no further compound is considered. A method in which the monolayer is unstable against its elements has no such limits. Heights count from the bent sheet, and nearest atoms are in Å from the defect's middle, with z along the normal. Moments are Hirshfeld's. A small v is a vacancy.", "notes": ["In HSE06 and r²SCAN+rVV10 neutral Si_N(inner) is metastable, since the same atoms are lower as another defect, which is described at the end. No barrier between them was calculated, and no other neutral value is of that form.", "At the charge +2, r²SCAN+rVV10 didn't hold a further hole at the defect.", "At the charge +1, HSE06 didn't hold a further hole at the defect.", "In HSE06 the level to the charge -2 lies well inside the conduction band, and isn't listed."], "host_values": {"lattice_constants_Å": {"HSE06": [2.889], "r²SCAN+rVV10": [2.892], "rev-vdW-DF2": [2.907]}, "bonds_in_HSE06_Å": {"Si–N": [1.73, 1.74], "W–N": [2.08]}, "band_gap_eV": {"HSE06": 2.64, "screened hybrid": 3.26, "r²SCAN+rVV10": 2.24, "rev-vdW-DF2": 2.08, "r²SCAN+rVV10 with spin–orbit coupling": 2.23, "G₀W₀ from r²SCAN, on HSE06's structure": 3.07}, "valence_band_from_the_vacuum_eV": {"HSE06": -5.48, "screened hybrid": -5.79, "r²SCAN+rVV10": -5.22, "rev-vdW-DF2": -5.35, "r²SCAN+rVV10 with spin–orbit coupling": -5.22}, "static_screening_length_in_r²SCAN+rVV10_Å": 46.8, "formation_energy_eV_per_formula_unit": {"HSE06": -7.08, "r²SCAN+rVV10": -7.95, "rev-vdW-DF2": -7.24}}, "formation_energy_when_neutral_eV": {"caution": "Some of these results are doubtful; see the notes after them.", "from diamond-structure Si and N₂ gas": {"HSE06": 7.35, "r²SCAN+rVV10": 7.58, "rev-vdW-DF2": 6.99}, "notes_on_the_results": {"caution": ["At the charge 0 the same atoms were 0.8 eV lower as another defect, in HSE06, which isn't counted."]}}, "charge_with_the_Fermi_level_at_mid_gap": {"HSE06": "-1", "screened hybrid": "-1", "r²SCAN+rVV10": "-1", "rev-vdW-DF2": "-1"}, "charges_stable_within_the_gap": {"HSE06": [0, -1], "screened hybrid": [0, -1]}, "charge_transition_levels": [{"transition": "(0/-1)", "caution": "Some of these results are doubtful; see the notes after them.", "from_the_vacuum_eV": {"HSE06": -4.89, "screened hybrid": -4.83, "r²SCAN+rVV10": -4.77, "rev-vdW-DF2": -4.93, "r²SCAN+rVV10 with spin–orbit coupling": -4.73}, "above_the_valence_band_eV": {"HSE06": 0.59, "screened hybrid": 0.96, "r²SCAN+rVV10": 0.44, "rev-vdW-DF2": 0.41, "r²SCAN+rVV10 with spin–orbit coupling": 0.48}, "below_the_conduction_band_eV": {"HSE06": 2.05, "screened hybrid": 2.3, "r²SCAN+rVV10": 1.8, "rev-vdW-DF2": 1.67, "r²SCAN+rVV10 with spin–orbit coupling": 1.75}, "notes_on_the_results": {"caution": ["At the charge 0 the same atoms were 0.8 eV lower as another defect, in HSE06, which isn't counted. At the charge -1 the same atoms were 0.2 eV lower as another defect, in r²SCAN+rVV10's rough search, which isn't counted."]}}], "agreement_of_the_methods": "HSE06, r²SCAN+rVV10 and rev-vdW-DF2 agree on the sign of the formation energy from the elements, and span 0.59 eV, or 8% of the largest. HSE06, screened hybrid, r²SCAN+rVV10 and rev-vdW-DF2 agree on its charge at mid-gap. From the vacuum, the 4 functionals' (0/-1) levels span 0.16 eV, or 6% of HSE06's gap.", "states": [{"charge": 0, "method": "HSE06", "net_spin_μB": 1, "structure": "One Si lies 0.21 Å outwards and 0.09 Å sideways from a site of N, with 1 Si at 2.10 Å and 3 W at 2.30 (×2) and 2.38 Å. From it, that site's other neighbours are 1 N at 2.76 Å.", "largest_moments_μB": ["W 0.36", "Si 0.17"], "Bader_charges_e": ["Si +1.11"], "one_electron_levels_in_the_gap_eV": {"HSE06": ["0.58: down, empty, 48% on W, 29% on N, 23% on Si"], "r²SCAN+rVV10 with spin–orbit coupling": ["0.22: empty"]}, "nearest_atoms": ["Si 0.00 0.00 1.48", "Si 0.00 -0.11 3.58", "W 0.00 -1.81 -0.07", "W -1.51 0.76 -0.07", "W 1.51 0.76 -0.07", "N 0.00 -0.09 -1.28", "N 0.00 1.66 3.71", "N -1.44 2.42 1.26", "N 1.45 2.42 1.26", "N -1.44 -2.57 1.26", "N 1.44 -2.57 1.26", "N 1.53 -0.98 3.74", "N -1.53 -0.98 3.74", "N 2.91 -0.10 1.26", "N -2.91 -0.10 1.26", "Si -1.44 2.42 3.01", "Si 1.44 2.42 3.01"], "next_states_found": [{"higher_by_eV": {"HSE06": 0.03}, "net_spin_μB": 1, "structure": "One Si lies 1.25 Å outwards and 0.06 Å sideways from a site of Si, with 3 N at 1.77 (×2) and 1.81 Å and 1 Si at 2.60 Å. One Si lies 0.39 Å outwards and 0.13 Å sideways from a site of N, with 1 N at 2.16 Å, 3 W at 2.35 (×2) and 2.42 Å and 1 Si at 2.60 Å. From it, that site's other neighbours are 1 N at 2.85 Å. Those two sites are 1.74 Å apart, one above the other."}]}, {"charge": -1, "method": "HSE06", "net_spin_μB": 0, "structure": "One Si lies 0.18 Å outwards from a site of N, with 1 Si at 2.09 Å and 3 W at 2.31 Å. From it, that site's other neighbours are 1 N at 2.73 Å.", "Bader_charges_e": ["Si +1.36"], "one_electron_levels_in_the_gap_eV": {"HSE06": ["0.01 (×2): filled, 53% on W, 31% on N, 15% on Si"], "r²SCAN+rVV10 with spin–orbit coupling": ["0.19 (×2): filled"]}, "charge_correction_eV": 1.1, "nearest_atoms": ["Si 0.00 0.00 1.46", "Si 0.00 0.00 3.55", "W 0.00 -1.74 -0.06", "W -1.50 0.87 -0.06", "W 1.50 0.87 -0.06", "N 0.00 0.00 -1.27", "N 1.53 -0.88 3.74", "N -1.53 -0.88 3.74", "N 0.00 1.77 3.74", "N -1.44 2.52 1.26", "N 1.46 -2.51 1.26", "N 2.90 -0.01 1.26", "N 1.44 2.52 1.26", "N -2.90 -0.01 1.26", "N -1.46 -2.51 1.26"]}], "lowest_neutral_shapes_of_the_search": [{"method": "r²SCAN+rVV10, roughly, in the small cell", "above_the_lowest_eV": 0.0, "net_spin_μB": 1, "structure": "One Si lies 0.20 Å outwards and 0.08 Å sideways from a site of N, with 1 Si at 2.10 Å and 3 W at 2.30 (×2) and 2.37 Å. From it, that site's other neighbours are 1 N at 2.78 Å."}, {"method": "r²SCAN+rVV10, roughly, in the small cell", "above_the_lowest_eV": 0.09, "net_spin_μB": 1, "structure": "One Si lies 1.25 Å outwards from a site of Si, with 3 N at 1.79 Å and 1 Si at 2.62 Å. One Si lies 0.36 Å outwards from a site of N, with 3 W at 2.36 Å and 1 Si at 2.62 Å. From it, that site's other neighbours are 1 N at 2.84 Å. Those two sites are 1.73 Å apart, one above the other."}], "the_same_neutral_atoms_as_another_defect": {"lower_by_eV": {"HSE06": 0.84, "r²SCAN+rVV10": 0.69}, "method": "HSE06", "net_spin_μB": 1, "structure": "One Si lies 1.59 Å outwards and 0.07 Å sideways from a site of Si, with 3 N at 1.89 and 1.99 (×2) Å. One Si lies 0.64 Å outwards and 0.18 Å sideways from a site of N, with 2 N at 2.02 Å and 3 W at 2.43 and 2.56 (×2) Å. From it, that site's other neighbours are 1 N at 3.08 Å. Those two sites are 1.74 Å apart, one above the other."}, "run_times": ["r²SCAN+rVV10 single point in our DFT code (112 atoms): 21 s on 4 vCPUs (AMD EPYC).", "r²SCAN+rVV10 rough relaxations of the search, up to eight in turn, in our DFT code, 15 runs (112 atoms): 72 to 12,733 s each on 4 vCPUs (AMD EPYC, Intel Xeon).", "relaxations with a learned potential, and not DFT (112 atoms): 9 s on one shared H100.", "relaxations with the learned potential PET-MAD, and not DFT (112 atoms): 178 s on 16 vCPUs (Intel Xeon).", "r²SCAN+rVV10 single point in our DFT code, 5 runs (252 atoms): 49 to 143 s each on 16 vCPUs (AMD EPYC, Intel Xeon).", "r²SCAN+rVV10 relaxation in our DFT code, 9 runs (252 atoms): 101 to 1,544 s each on 16 vCPUs (AMD EPYC, Intel Xeon).", "HSE06 single point in our DFT code (252 atoms): 15 s on one H200.", "HSE06 relaxation in our DFT code, 4 runs (252 atoms): 13 to 25 s each on one H200.", "HSE06 relaxation in our DFT code, 4 runs (252 atoms): 17 to 192 s each on one H100.", "r²SCAN+rVV10 search for a lower electronic state in our DFT code, 5 runs (252 atoms): 373 to 853 s each on 16 vCPUs (Intel Xeon, Intel Xeon 6975P-C).", "HSE06 search for a lower electronic state in our DFT code (252 atoms): 49 s on one H200.", "HSE06 search for a lower electronic state in our DFT code, in which at least one calculation stopped for want of memory, 2 runs (252 atoms): 1,511 to 3,444 s each on 16 vCPUs (AMD EPYC, AMD EPYC 9755).", "HSE06 search for a lower electronic state in our DFT code, 2 runs (252 atoms): 947 to 1,579 s each on 60 vCPUs (AMD EPYC).", "HSE06 search for a lower electronic state in our DFT code, 2 runs (252 atoms): 49 to 50 s each on one H100.", "screened hybrid single point in our DFT code (252 atoms): 31 s on one H200.", "screened hybrid single point with a search for a lower electronic state in our DFT code, 3 runs (252 atoms): 57 to 175 s each on one H100.", "rev-vdW-DF2 single point in our DFT code (252 atoms): 57 s on 16 vCPUs (AMD EPYC).", "rev-vdW-DF2 relaxation with a search for a lower electronic state in our DFT code, 3 runs (252 atoms): 139 to 534 s each on 16 vCPUs (AMD EPYC, Intel Xeon).", "r²SCAN+rVV10 spin–orbit single point in our DFT code (252 atoms): 18 s on one H200.", "r²SCAN+rVV10 spin–orbit single point with a search for a lower electronic state in our DFT code, 3 runs (252 atoms): 31 to 61 s each on one H100."]}